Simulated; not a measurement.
{"material": "amorphous SiO₂/largely crystalline HfO₂ with an oxide layer of 50% B and 50% In", "family": "dipole layers between amorphous silica and largely crystalline hafnia", "design": {"dopant": "B", "codopant": "In", "share": 50}, "added_cations_1e14_per_cm2": {"B": 3.63, "In": 3.63}, "method": "Learned potentials made this structure. NEP89 quenched the two films, and PET-MAD relaxed them, and then, with every mass set to 25 u, melted the middle of the stack at 5000 K, held it at 3200 K for 4.5 ps, cooled it to 1400 K in 9 ps and then to 100 K, and relaxed it. r²SCAN at 500 eV (PAW, Γ point, dipole correction) then relaxed it for up to 12 steps, towards 0.12 eV/Å. Atoms tagged 0 stayed where the potentials put them, and those tagged 2 moved as one body. The undoped stacks' and crystalline oxides' values were calculated beforehand in the DFT code, with the same PAW files. A threshold shift is the vacuum step of a blank, which is the same stack with a layer of HfO₂, less this stack's.", "check_against_measurements": "This method missed its check: for six elements, differences between mean shifts were 0.32 V off, where 0.25 was allowed and predicting no change gives 0.44. That supports a large change's direction, and not its size. The other quantities are unchecked. No measured shift was compared for B. No measured shift was compared for In.", "limits": "There is no silicon channel, gate metal or fixed charge, and the layer was put at the interface by hand. The potentials have no explicit long-range electrostatics. PET-MAD's energies favour large dipoles more than r²SCAN's do, so it probably exaggerates differences between layers. The slab's free faces can set its gap. The melt's height is fixed by an assumed volume for each oxide, which the added thickness mostly repeats.", "note": "This is one small glass. Its step scatters from glass to glass by 0.6 to 1.2 V, depending on the layer, so only the mean of many is a prediction. A state's shares are as the DFT code divides it among the atoms, and another division would give other shares.", "zero_of_the_shifts": "The blank only adds HfO₂ to HfO₂, which should shift nothing, yet its vacuum step lies 0.26 ± 0.05 V from that of the stack with no layer, for an unknown cause. So the zero of these shifts is unsure by about that much, and those from the blank were mostly more negative than the measured ones. This layer's mean shift is negative from the blank and positive from the stack with no layer, so the calculation doesn't show which way it moves a threshold.", "threshold_shift_of_all_cells_V": {"mean": -0.071, "standard_error": 0.074, "cells": 126, "mean_from_the_stack_with_no_layer": 0.189}, "r2SCAN": {"vacuum_step_hafnia_less_silica_eV": -0.975, "slab_gap_eV": 3.801, "highest_filled_state_shares": {"O": 0.94, "Si": 0.0, "Hf": 0.05, "B": 0.0, "In": 0.0}, "lowest_empty_state_shares": {"O": 0.55, "Si": 0.01, "Hf": 0.14, "B": 0.02, "In": 0.29}, "threshold_shift_V": 0.521, "largest_force_left_eV_per_angstrom": 0.109, "dopants": {"B": {"effective_coordination_number": 2.97, "oxygen_bond_angstrom": 1.372, "share_of_its_oxygens_on_Si": 0.25, "share_of_its_oxygens_on_Hf": 0.67}, "In": {"effective_coordination_number": 4.79, "oxygen_bond_angstrom": 2.125, "share_of_its_oxygens_on_Si": 0.22, "share_of_its_oxygens_on_Hf": 0.72}}, "Si_O_Si_bridges": 44, "oxygens_on_one_Si": 8, "O_O_bonds": 0}, "structure_from_the_learned_potentials": {"cell_angstrom": [10.5, 10.5, 29.0], "elements": "O O Si Si Si O O O Si O O Si O O Si O Si O Si Si O O O O O Si O Si O O O O Si O Si Si O O Si O O O O Si O O O O O O Si O O Si O O O O O O Si O Si O Si Si O O O Si Si O O O O O O O Hf O O Hf O Hf O Hf Hf O Hf O Hf Hf O O Hf O O O Hf O O O O O O Hf O O Hf O O Hf O O Hf O Hf O Hf O Hf Hf Hf O Hf O Hf O O O Hf O O O O O O O O O Hf O O Hf B B O O O O In B O O O O O In In O B O O In", "tags": "11100011100110011011101000011110000000100010011110101111001111101011100022111121112122111221121122212221122111211111211112212211121212112211111211111111111111111111", "positions_angstrom": [[5.166, 9.709, 11.002], [8.431, 9.208, 11.017], [0.742, 6.65, 11.129], [5.177, 0.056, 6.926], [10.236, 8.836, 7.312], [8.065, 0.122, 8.625], [6.55, 3.868, 14.932], [2.286, 9.96, 10.156], [7.72, 2.033, 11.657], [1.141, 4.42, 7.705], [4.697, 5.555, 5.745], [1.686, 5.562, 13.694], [1.091, 6.768, 14.551], [2.021, 5.082, 5.34], [1.091, 3.98, 6.139], [1.554, 7.961, 11.567], [4.694, 9.352, 12.511], [6.965, 6.523, 6.888], [8.604, 9.137, 9.388], [4.863, 4.778, 9.558], [1.063, 6.222, 9.583], [5.476, 10.496, 8.489], [8.049, 7.582, 9.003], [4.266, 1.364, 6.526], [8.49, 2.088, 6.896], [3.159, 6.142, 5.871], [2.283, 10.496, 5.555], [5.35, 0.514, 10.041], [5.779, 5.233, 12.866], [1.33, 1.896, 10.46], [5.947, 5.794, 10.336], [9.384, 10.019, 6.516], [2.674, 8.983, 6.069], [4.204, 9.258, 6.646], [2.622, 1.268, 6.539], [8.585, 3.684, 6.552], [8.774, 4.814, 7.732], [2.877, 6.382, 7.458], [2.448, 0.993, 9.679], [6.706, 0.15, 6.319], [2.934, 7.616, 5.187], [1.292, 8.655, 6.9], [0.633, 10.496, 12.099], [8.154, 0.487, 7.047], [1.854, 2.555, 5.96], [9.691, 6.996, 11.443], [3.262, 4.874, 9.441], [7.634, 1.702, 13.236], [5.084, 3.647, 10.732], [9.471, 7.399, 7.119], [6.228, 4.588, 11.441], [7.084, 4.106, 5.961], [5.475, 10.224, 13.609], [0.243, 1.509, 11.621], [6.598, 1.343, 10.688], [4.91, 7.775, 12.851], [10.009, 3.853, 5.706], [5.543, 4.683, 8.109], [1.52, 1.774, 15.892], [7.447, 7.26, 12.699], [8.74, 8.086, 12.196], [6.036, 6.565, 14.995], [1.861, 9.521, 11.649], [2.164, 1.002, 8.098], [6.073, 6.798, 13.405], [2.068, 5.464, 8.521], [9.217, 1.655, 11.107], [3.973, 1.404, 10.029], [7.562, 3.691, 11.53], [8.352, 6.4, 7.751], [6.032, 5.204, 6.635], [10.206, 9.215, 8.892], [9.429, 3.261, 22.168], [1.924, 10.122, 21.55], [9.674, 1.598, 20.214], [9.075, 5.783, 16.605], [8.314, 8.829, 15.751], [5.651, 9.753, 17.379], [3.366, 8.522, 21.998], [5.1, 3.178, 19.083], [7.857, 4.085, 20.185], [7.83, 9.755, 17.57], [10.008, 8.606, 23.813], [5.933, 3.704, 20.861], [1.954, 1.527, 23.475], [3.135, 1.486, 21.812], [4.578, 4.335, 14.744], [2.942, 8.307, 20.078], [7.684, 2.203, 15.176], [4.183, 3.304, 21.964], [8.741, 1.343, 21.964], [0.596, 10.387, 19.863], [0.266, 8.448, 19.984], [6.865, 4.678, 22.709], [5.978, 10.288, 20.928], [8.193, 7.512, 18.052], [9.82, 6.956, 21.927], [7.267, 7.669, 23.74], [5.991, 6.542, 22.788], [10.469, 5.101, 20.002], [9.934, 10.097, 21.673], [1.559, 3.478, 21.675], [2.035, 8.574, 23.628], [6.726, 1.817, 21.241], [3.543, 2.676, 14.976], [0.68, 6.848, 23.388], [1.778, 6.737, 21.69], [2.047, 1.662, 20.037], [6.641, 7.165, 19.476], [7.988, 3.403, 17.058], [1.947, 4.953, 23.698], [3.633, 9.105, 18.268], [1.663, 10.079, 18.083], [6.079, 1.41, 16.064], [5.293, 1.492, 17.984], [7.136, 9.17, 19.637], [8.774, 5.165, 21.929], [5.133, 5.625, 20.841], [1.213, 3.543, 19.513], [2.584, 7.077, 17.937], [1.184, 6.85, 19.554], [3.078, 5.098, 21.989], [0.566, 3.31, 23.369], [0.077, 7.185, 17.673], [8.437, 8.465, 22.335], [9.95, 1.345, 23.656], [0.225, 0.514, 16.785], [6.258, 5.544, 18.322], [2.738, 5.032, 19.91], [7.434, 10.259, 22.332], [4.084, 5.611, 18.38], [9.97, 5.136, 23.709], [9.627, 10.216, 18.364], [5.451, 8.313, 21.551], [7.531, 6.814, 21.283], [4.886, 7.528, 18.651], [3.996, 6.689, 23.05], [4.362, 10.446, 22.236], [7.221, 1.12, 18.596], [3.613, 1.212, 16.84], [8.474, 2.668, 18.828], [4.542, 0.236, 19.469], [10.393, 2.582, 18.03], [0.742, 10.195, 23.262], [9.367, 8.974, 14.914], [9.278, 6.864, 17.444], [8.776, 0.807, 16.292], [9.364, 8.754, 13.55], [1.7, 4.441, 17.752], [1.183, 5.477, 12.152], [0.074, 4.17, 16.506], [2.872, 1.929, 15.898], [0.121, 9.399, 15.506], [3.267, 5.422, 13.77], [9.653, 3.023, 14.889], [3.1, 9.695, 12.677], [1.01, 4.224, 14.44], [4.843, 10.192, 15.478], [1.554, 7.848, 16.166], [4.346, 4.924, 16.574], [0.177, 3.192, 14.0], [3.331, 8.946, 16.221], [0.43, 2.525, 12.872], [7.025, 5.293, 16.42]]}, "structure_after_r2SCAN": {"cell_angstrom": [10.5, 10.5, 29.0], "elements": "O O Si Si Si O O O Si O O Si O O Si O Si O Si Si O O O O O Si O Si O O O O Si O Si Si O O Si O O O O Si O O O O O O Si O O Si O O O O O O Si O Si O Si Si O O O Si Si O O O O O O O Hf O O Hf O Hf O Hf Hf O Hf O Hf Hf O O Hf O O O Hf O O O O O O Hf O O Hf O O Hf O O Hf O Hf O Hf O Hf Hf Hf O Hf O Hf O O O Hf O O O O O O O O O Hf O O Hf B B O O O O In B O O O O O In In O B O O In", "tags": "11100011100110011011101000011110000000100010011110101111001111101011100022111121112122111221121122212221122111211111211112212211121212112211111211111111111111111111", "positions_angstrom": [[5.165, 9.591, 10.894], [8.427, 9.181, 10.988], [0.722, 6.607, 11.085], [5.177, 0.056, 6.926], [10.236, 8.836, 7.312], [8.065, 0.122, 8.625], [6.609, 3.737, 14.776], [2.281, 9.891, 10.112], [7.763, 1.958, 11.558], [1.141, 4.42, 7.705], [4.697, 5.555, 5.745], [1.742, 5.471, 13.574], [1.135, 6.675, 14.416], [2.021, 5.082, 5.34], [1.091, 3.98, 6.139], [1.509, 7.917, 11.567], [4.706, 9.222, 12.4], [6.965, 6.523, 6.888], [8.599, 9.133, 9.366], [4.863, 4.774, 9.548], [1.058, 6.248, 9.533], [5.476, 10.496, 8.489], [8.04, 7.578, 8.991], [4.266, 1.364, 6.526], [8.49, 2.088, 6.896], [3.159, 6.142, 5.871], [2.283, 10.496, 5.555], [5.339, 0.458, 10.036], [5.826, 5.136, 12.796], [1.342, 1.85, 10.403], [5.982, 5.757, 10.313], [9.384, 10.019, 6.516], [2.674, 8.983, 6.069], [4.204, 9.258, 6.646], [2.622, 1.268, 6.539], [8.585, 3.684, 6.552], [8.774, 4.814, 7.732], [2.877, 6.382, 7.458], [2.457, 0.932, 9.668], [6.706, 0.15, 6.319], [2.934, 7.616, 5.187], [1.292, 8.655, 6.9], [0.648, 10.456, 12.055], [8.154, 0.487, 7.047], [1.854, 2.555, 5.96], [9.658, 6.908, 11.357], [3.263, 4.883, 9.449], [7.711, 1.6, 13.122], [5.103, 3.601, 10.672], [9.471, 7.399, 7.119], [6.274, 4.515, 11.365], [7.084, 4.106, 5.961], [5.568, 10.064, 13.453], [0.251, 1.449, 11.536], [6.592, 1.275, 10.662], [4.877, 7.638, 12.721], [10.009, 3.853, 5.706], [5.543, 4.683, 8.109], [1.613, 1.596, 15.605], [7.43, 7.205, 12.615], [8.727, 8.014, 12.112], [6.046, 6.491, 14.9], [1.861, 9.465, 11.612], [2.164, 1.002, 8.098], [6.066, 6.717, 13.316], [2.068, 5.464, 8.521], [9.241, 1.579, 10.977], [3.967, 1.343, 10.068], [7.603, 3.614, 11.429], [8.352, 6.4, 7.751], [6.032, 5.204, 6.635], [10.206, 9.215, 8.892], [9.563, 3.084, 21.947], [2.057, 9.945, 21.328], [9.827, 1.458, 20.006], [9.121, 5.697, 16.333], [8.394, 8.7, 15.611], [5.73, 9.619, 17.205], [3.5, 8.345, 21.777], [5.19, 3.035, 18.896], [7.984, 3.904, 19.959], [7.914, 9.608, 17.414], [10.142, 8.428, 23.592], [6.07, 3.538, 20.66], [2.088, 1.35, 23.253], [3.269, 1.308, 21.59], [4.634, 4.166, 14.552], [3.061, 8.132, 19.864], [7.773, 2.096, 15.05], [4.317, 3.127, 21.743], [8.874, 1.166, 21.743], [0.72, 10.21, 19.644], [0.392, 8.275, 19.761], [6.998, 4.501, 22.488], [6.105, 10.134, 20.725], [8.283, 7.359, 17.868], [9.954, 6.778, 21.706], [7.4, 7.492, 23.518], [6.125, 6.365, 22.567], [10.576, 4.918, 19.811], [10.068, 9.92, 21.452], [1.692, 3.3, 21.454], [2.169, 8.396, 23.407], [6.858, 1.651, 21.026], [3.642, 2.473, 14.674], [0.814, 6.671, 23.167], [1.911, 6.56, 21.468], [2.175, 1.493, 19.812], [6.724, 6.994, 19.291], [8.077, 3.298, 16.901], [2.08, 4.776, 23.476], [3.758, 8.936, 18.071], [1.754, 9.921, 17.855], [6.173, 1.272, 15.902], [5.351, 1.36, 17.805], [7.242, 9.003, 19.439], [8.908, 4.988, 21.708], [5.268, 5.465, 20.628], [1.318, 3.36, 19.314], [2.685, 6.911, 17.729], [1.291, 6.668, 19.352], [3.211, 4.921, 21.768], [0.7, 3.133, 23.148], [0.161, 6.978, 17.476], [8.57, 8.288, 22.113], [10.084, 1.168, 23.435], [0.311, 0.421, 16.596], [6.345, 5.374, 18.142], [2.857, 4.861, 19.698], [7.567, 10.082, 22.111], [4.176, 5.442, 18.175], [10.104, 4.959, 23.488], [9.716, 10.086, 18.185], [5.584, 8.136, 21.33], [7.664, 6.642, 21.067], [4.996, 7.364, 18.427], [4.13, 6.512, 22.828], [4.496, 10.269, 22.015], [7.283, 0.974, 18.412], [3.694, 1.111, 16.619], [8.585, 2.477, 18.621], [4.633, 0.082, 19.283], [10.507, 2.418, 17.794], [0.876, 10.018, 23.041], [9.446, 8.859, 14.78], [9.348, 6.726, 17.228], [8.854, 0.687, 16.132], [9.424, 8.66, 13.422], [1.79, 4.296, 17.568], [1.197, 5.398, 12.045], [0.128, 4.129, 16.372], [2.958, 1.769, 15.628], [0.193, 9.277, 15.355], [3.322, 5.323, 13.645], [9.718, 2.952, 14.783], [3.129, 9.622, 12.61], [1.094, 4.131, 14.334], [4.929, 10.083, 15.315], [1.635, 7.758, 16.017], [4.426, 4.678, 16.398], [0.237, 3.124, 13.895], [3.441, 8.796, 16.028], [0.44, 2.487, 12.749], [7.084, 5.177, 16.234]]}, "run_times": ["melt and quench of 2 cells with the learned potential PET-MAD, 64 runs (164 atoms): 2,041 to 6,182 s each on 4 vCPUs (AMD EPYC, Intel Xeon).", "r²SCAN relaxation, 128 runs (164 atoms): 115 to 1,090 s each on 16 vCPUs (AMD EPYC, Intel Xeon).", "HSE06 single point, 4 runs (164 atoms): 442 to 849 s each on 16 vCPUs (AMD EPYC, Intel Xeon)."]}